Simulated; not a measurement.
{"formula": "LaCu2O4", "space_group": "I4_1/a", "property": "relaxed structure and formation energy", "method": {"name": "r²SCAN", "program": "dft", "known_error": "On oxides and halides in our tests, it missed measured formation enthalpies by 0.07 eV per atom and volumes by 1% on average. Its competing phases and elements may have used any of our builds. Put on one zero, their energies agreed within 0.13 meV per atom in nine of ten, but about one magnetic run in fifty ended in another state."}, "notes": ["A learned potential took the relaxation's first steps, and DFT finished it. No distortion of lower symmetry was looked for, except any that an order of spins or orbitals brings, so the crystal may be unstable against one.", "The hull is built from a list of measured and predicted phases of these elements, in the same method. Most of those were relaxed by a learned potential and then loosely by DFT, which in a few left the potential's cell as it was.", "In our tests the cohesive energies of 22 transition metals missed by 0.4 eV per atom on average, and a compound carries its elements' errors in proportion.", "The formation energy is relative to double hcp La, fcc Cu and O₂ molecules.", "r²SCAN can choose the wrong magnetic order, or give one to a crystal that really has none."], "caution": "Some of these results are doubtful; see the notes after them.", "values": {"formation_energy_eV_per_atom": -1.852, "energy_above_hull_meV_per_atom": 0, "cohesive_energy_eV_per_atom": 5.15, "band_gap_eV": 0.4, "gap_is_direct": false, "least_direct_gap_eV": 0.48, "density_g_per_cm3": 6.51, "volume_Å3_per_atom": 12.03, "magnetic_order": "antiferromagnetic", "kind_of_order_is_decided_in_this_method": false, "net_moment_μB_per_formula_unit": 0.0, "dimensions_of_bonding": 3, "is_polar": false, "nearest_neighbours_Å": {"Cu–O": 1.89, "La–O": 2.51}, "neighbours": {"La": "8 O (4 at 2.51 and 4 at 2.53 Å) [distorted LaO₈ triangular dodecahedron]", "Cu": "4 O (2 at 1.89 and 2 at 1.90 Å) and 2 Cu at 2.94 Å [CuO₄ square, angles 87 to 93°]", "O": "2 Cu at 1.89 and 1.90 Å (116° apart) and 2 La at 2.51 and 2.53 Å"}, "shortest_distances_of_other_pairs_Å": {"La–Cu": 3.5, "La–La": 3.82}, "lowest_mixture_of_other_formulas": [{"formula": "LaCuO3", "space_group": "R-3c", "share_of_atoms": 0.714, "formation_energy_eV_per_atom": -2.266, "structure_is_from": "the Materials Project"}, {"formula": "CuO", "space_group": "C2/c", "share_of_atoms": 0.286, "formation_energy_eV_per_atom": -0.771, "structure_is_from": "the Materials Project"}], "energy_above_that_mixture_meV_per_atom": -13}, "structure": {"origin_choice": 2, "cell": {"a": 5.879, "c": 9.746}, "sites": [["La", "4a", 0, 0.25, 0.125], ["Cu", "8d", 0, 0, 0.5], ["O", "16f", 0.143, 0.0248, 0.3261]], "relaxed_in": "r²SCAN", "before_relaxation": {"source": "a calculated one from the Alexandria database", "space_group": "I4_1/a", "origin_choice": 2, "cell": {"a": 5.922, "c": 9.821}, "sites": [["La", "4a", 0, 0.25, 0.125], ["Cu", "8d", 0, 0, 0.5], ["O", "16f", 0.1449, 0.0269, 0.3256]]}}, "notes_on_the_results": {"notes": ["Through its 8 O, La shares edges with 4 La and 4 Cu, and corners with 8 Cu. Through its 4 O, Cu shares edges with 2 La, and corners with 4 La and 4 Cu (Cu–O–Cu 116°).", "Another structure of this formula, one from the Materials Project in space group C2/c, is level with the crystal, and has nearly the same volume.", "The relaxed crystal is itself among the listed phases, one built by analogy with a form of PrCu₂O₄.", "The magnetic order is undecided, since the lowest states are too close to rank with confidence.", "In its magnetic order, a distortion strains the crystal by up to 1.5% and shifts atoms by up to 0.05 Å, which is averaged out in the structure that is given. Before that averaging, half of Cu has 4 O (2 at 1.85 and 2 at 1.86 Å) and half has 4 O (2 at 1.92 and 2 at 1.94 Å).", "The band gap is indirect, from the zone-boundary point k = (0.5, 0, 0.5) to the zone-boundary point k = (0, 0, 1). The least direct gap lies at the zone-boundary point k = (0, 0, 1). Here k is in the reciprocal axes of the conventional cell.", "Without a U, the gap in r²SCAN of a compound with moments on an open d shell can be several times too narrow."]}, "run_times": {"relaxation_and_ground_state": ["The learned potential PET-MAD, first guess at the structure, which DFT may not use (14 atoms): 16 s on 4 vCPUs (AMD EPYC).", "r²SCAN single point, 6 runs (14 atoms): from 8 s (6×6×6 k-mesh, light settings) to 2.0 min (252 k-points, spin-polarised) on 4 vCPUs, summing to 5.5 min.", "r²SCAN single point, 10 runs (spin-polarised): from 8 s (14 atoms, 6×6×6 k-mesh, light settings) to 4.2 min (14 atoms, 1,452 k-points) on 16 vCPUs, summing to 8.5 min.", "r²SCAN relaxation, 2 runs (14 atoms, 245 k-points, spin-polarised): 11 s (5 steps) and 41 s (8 steps) on 16 vCPUs (AMD EPYC).", "r²SCAN relaxation (14 atoms, 252 k-points, spin-polarised, 6 steps): 62 s on 4 vCPUs (Intel Xeon).", "r²SCAN single point (14 atoms, 6×6×6 k-mesh, spin-polarised, light settings): 26 s on 16 vCPUs (AMD EPYC).", "r²SCAN single point with band energies, 3 runs (14 atoms, 252 k-points, spin-polarised): from 21 s (bands at 30 k-points) to 37 s (bands at 423 k-points) on 16 vCPUs (AMD EPYC), summing to 83 s.", "Together these used 3.4 vCPU-hours."]}}